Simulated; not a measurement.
{"formula": "MgIrP", "space_group": "P2_1/c", "property": "Mössbauer parameters", "of": {"nucleus": "193Ir"}, "method": {"name": "r²SCAN", "program": "dft", "known_error": "These runs use's own PAW data, which differ from the ground state's."}, "notes": ["Spin–orbit coupling is left out, which can move the gradients at and beside Ir. In our tests it moved some heavy elements' by next to nothing, and Bi's in Bi₂Se₃ by over half.", "Where the asymmetry is near 1, the signs and Vzz's axis say little."], "structure": {"cell": {"a": 5.334, "b": 5.172, "c": 7.51, "beta": 116.39}, "sites": [["Mg", "4e", 0.2108, 0.1106, 0.3839], ["Ir", "4e", 0.3741, 0.6184, 0.3064], ["P", "4e", 0.2055, 0.6134, 0.5372]], "relaxed_in": "r²SCAN", "starting_structure": "a calculated one from the Open Quantum Materials Database"}, "values": {"sites": {"Ir": {"isomer_shift_mm_per_s": -0.18, "quadrupole_splitting_mm_per_s": 1.03, "Vzz_1e21_V_per_m2": 5.95, "asymmetry": 0.88, "Vzz_axis": "at 65° to its shortest bond (to P)"}}}, "ground_state": {"method": "r²SCAN", "program": "dft", "energy_above_hull_meV_per_atom": 27, "magnetic_order": "none"}, "notes_on_the_results": {"notes": ["The parameters are for atoms at rest. Velocities are for the γ ray of 73 keV. The splitting has the sign of eQVzz, for the ground level's tabulated quadrupole moment Q of +751 mb (Stone, IAEA, INDC(NDS)-0833, 2021).", "By Löwdin's projections in the DFT code, Ir's d orbitals hold 8.36 electrons, and dxy + dx²−y² − (dxz + dyz)/2 − dz² is −0.25, with z along the axis of Vzz. These counts move charge from anions to cations, so they compare only between sites with like neighbours, and to about 0.03 electron. A positive imbalance makes Vzz more positive, but uneven p orbitals, which aren't counted, often outweigh it.", "The isomer shift is against Ir metal, from the density at the nucleus by a straight line that is fitted to the measured shifts of 7 sites. So few sites make the known error itself unsure, and five of them are complex ions, which we calculated in salts of our own choice."]}, "run_times": {"this_property": ["r²SCAN single point with electric field gradients (12 atoms, 1,008 k-points): 89 s on 4 vCPUs (Intel Xeon).", "r²SCAN single point with electric field gradients on a coarser k-mesh as a check (12 atoms, 480 k-points): 33 s on 4 vCPUs (Intel Xeon).", "r²SCAN single point (12 atoms, 480 k-points): 15 s on 16 vCPUs (AMD EPYC).", "Together these used 12 vCPU-minutes."]}}